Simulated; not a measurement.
{"formula": "FeCr2Se4", "space_group": "C2/m", "property": "surface energy and band edges", "of": {"face": "(1 0 0)", "termination": "Cr, with Se at 1.28 Å beneath it as cut"}, "method": {"name": "r²SCAN on a slab", "program": "dft", "known_error": "Magnets with a gap are untested, and on ten faces of other crystals ionisation energies were on average 0.8 eV too low in r²SCAN and 0.4 eV off in HSE06, and up to 1.7 and 1.1 too low."}, "notes": ["The slab was started in the crystal's magnetic order, and no other was tried at the face.", "The band edges given are the crystal's own.", "The surface stress is rough: in our test on one face of a metal, it went from 0.8 to 1.9 N/m with the mesh and the thickness.", "The moments are sizes, for each element's outermost atoms, however deep those lie. Each is within a sphere whose radius is about 0.4 of its atom's shortest bond, so a change in that bond at the face changes the value by that alone.", "The cut parts a slightly buckled plane of atoms, and a face that ends in the whole plane can have very different values.", "The cut breaks 26.1 Cr–Se (2.51 to 2.59 Å) bonds per nm², for the two new faces together.", "The slab's atoms weren't shaken in DFT, so any distortion that orders the orbitals at the face may have been missed. In our tests with a U on six faces whose ions have a choice of orbitals, shaking lowered two surface energies, by 12 and 23%.", "The slab is bare and stoichiometric. A learned potential (PET-OMat) chose its cut and starting positions, from which r²SCAN relaxed it, with its middle held. A reconstruction may have been missed.", "The remaining notes are on the crystal's structure and ground state.", "r²SCAN's large moments can open a gap in a chalcogenide or pnictide of Fe, Co or Ni that is really a metal, as FeSe is, though a real gap may also be over twice as wide.", "r²SCAN can choose the wrong magnetic order, or give one to a crystal that really has none."], "caution": "Some of these results are doubtful; see the notes after them.", "values": {"surface_energy_J_per_m2": 0.7, "ionisation_energy_eV": 6.04, "electron_affinity_eV": 5.6, "work_function_eV": 5.67, "gap_at_face_eV": 0.0, "tensile_surface_stress_averaged_over_directions_N_per_m": -0.2, "outer_atoms_move_out_from_slab_middle_A": {"Cr": -2.69}, "moment_within_spheres_of_topmost_atoms_μB": {"Cr": 2.85, "Fe": 3.52}, "their_moment_within_spheres_in_the_crystal_μB": {"Cr": 2.86, "Fe": 3.4}}, "structure": {"cell": {"a": 13.468, "b": 3.65, "c": 6.29, "beta": 118.41}, "sites": [["Fe", "2a", 0, 0, 0], ["Cr", "4i", 0.2563, 0, 0.2374], ["Se", "4i", 0.1228, 0, 0.7909], ["Se", "4i", 0.3643, 0, 0.7028]], "relaxed_in": "r²SCAN", "starting_structure": "a calculated one from the Materials Project", "slab": {"atoms": 42, "thickness_A": 17.8, "surface_cell": {"a": 3.65, "b": 12.58, "gamma": 90.0}}}, "ground_state": {"method": "r²SCAN", "program": "dft", "energy_above_hull_meV_per_atom": 23, "magnetic_order": "antiferromagnetic"}, "notes_on_the_results": {"notes": ["Relaxing forms new Cr–Se bonds of 2.66 Å in place of severed ones.", "It moves Cr atoms by up to 2.7 Å, so the values are of a face that has rearranged, and may no longer end as it was cut.", "The surface energy isn't converged with thickness, or else the two slabs' spins or orbitals are in different states: a thinner slab gives 0.62 J/m².", "The slab has next to no gap. That may be because its faces have states of their own, but also because its d or f electrons have filled other orbitals than in the crystal, so all its values are doubtful.", "A calculation of the band edges in HSE06 failed.", "The surface stress isn't converged with thickness: a thinner slab gives -0.5 N/m.", "Another cut of this face gives 0.56 J/m².", "The remaining notes are on the crystal's structure and ground state.", "Against the structure on which the magnetic orders were first compared, the lowest one's relaxation strains the crystal by up to 2.0% and shifts atoms by up to 0.06 Å."]}, "run_times": {"this_property": ["The learned potential PET-OMat, first guess at the structure, which DFT may not use (14 atoms): 11 s on 4 vCPUs (AMD EPYC).", "The learned potential PET-OMat, screening and relaxations of candidate slabs, 3 runs (at most 96 atoms): from 55 s (1 face) to 3.4 min (16 faces) on 16 vCPUs, summing to 5.3 min.", "r²SCAN relaxation in a fixed cell, 11 runs (spin-polarised, cell with vacuum): from 35 s (28 atoms, 14 k-points, 5 steps) to 8.0 min (70 atoms, 8 k-points, 5 steps) on 16 vCPUs, summing to 26 min.", "r²SCAN single point, 20 runs (spin-polarised): from 17 s (14 atoms, 150 k-points) to 10 min (70 atoms, 15 k-points, cell with vacuum) on 16 vCPUs (AMD EPYC), summing to 40 min.", "r²SCAN single point with band energies, 6 runs (spin-polarised): from 14 s (14 atoms, 100 k-points, bands at 1 k-point) to 13 min (70 atoms, 15 k-points, bands at 17 k-points, cell with vacuum) on 16 vCPUs (AMD EPYC), summing to 32 min.", "r²SCAN single point with band energies (14 atoms, 36 k-points, bands at 1 k-point, spin-polarised): 18 s on 4 vCPUs (AMD EPYC).", "HSE06 single point with band energies (14 atoms, 36 k-points, bands at 7 k-points, spin-polarised): 87 s on 16 vCPUs (AMD EPYC).", "HSE06 single point (28 atoms, 10 k-points, spin-polarised, cell with vacuum): 79 min on 16 vCPUs (AMD EPYC).", "HSE06 single point (42 atoms, 6 k-points, spin-polarised, cell with vacuum): 2.8 h on 32 vCPUs (AMD EPYC).", "HSE06 single point, unfinished (28 atoms, 12 k-points, spin-polarised, cell with vacuum): 5.0 h on 16 vCPUs (AMD EPYC).", "HSE06 single point, unfinished (42 atoms, 6 k-points, spin-polarised, cell with vacuum): 5.0 h on 32 vCPUs (AMD EPYC).", "HSE06 single point, with its SCF unconverged, 4 runs (6 k-points, spin-polarised, cell with vacuum): from 8.8 min (42 atoms) to 36 min (56 atoms) on 32 vCPUs (AMD EPYC), summing to 89 min.", "Together these used 427 vCPU-hours.", "These runs were for 5 cuts of its faces together."]}}